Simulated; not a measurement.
{"fragment": "TaNCl", "formula": "TaNCl", "face": "ε-TaN(10-11)", "about": "Part of a network of reactions for the thermal atomic layer deposition of TaN on itself. The slab was cut from the crystal at rev-vdW-DF2's lattice (a = 5.210, c = 2.913 Å), and is 9.2 Å thick, with its lowest 58% of atoms held and N outermost. In rev-vdW-DF2 it had the lowest surface energy of 12 endings with the film's own formula, of 4 low-index faces that aren't polar, each in its smallest cell. In rev-vdW-DF2's tests of this slab with Cl, CO and an adatom, a finer k-mesh than the energies' moved an energy of adsorption by up to 0.02 eV (0.7%), a wider cell (where the site was the same) by 0.006 eV (0.3%), and more held layers by 0.03 eV (1.1%), where the percentages are of those energies' mean size. Vibrations are taken on a rigid slab, so by the reduced mass the stretch of a bond to one of its N, other than H's, can be a quarter or more too low. The film is taken to be this form of the crystal, though it may grow in another, or be amorphous.", "method": "Plane-wave PAW DFT. rev-vdW-DF2 made the structures and vibrations, from starts that learned potentials proposed, and r²SCAN+rVV10, optB88-vdW and RPBE are single points on those structures. optB88-vdW is close kin to rev-vdW-DF2, so their agreement shows little, and RPBE has no dispersion, so it binds large fragments too weakly. A star marks what is adsorbed. Each fragment is alone in its cell on a clean face, where a film that grows is crowded and rough. Energies are electronic, with no zero-point energy unless they say so. The slab is Ta48N48, with its lowest 56 atoms held, in a cell of 1.12 nm² by 25 Å, with a dipole correction. Its k-mesh is 2×2 shifted for structures and 3×3 shifted for energies, which are extrapolated from a Gaussian smearing of 0.2 eV. Each energy had a search for lower electronic states. rev-vdW-DF2's also tested for a magnet, and the other methods have spin only where it found one. Free molecules and solids were relaxed in rev-vdW-DF2 too, in cells and meshes of their own, and each method has one cutoff for them and the slab. Atoms count as bonded within 1.22 times the sum of their covalent radii plus 0.1 Å, and hollows of different stacking aren't told apart. Wavenumbers are with the slab held still, so by the reduced mass the stretch of a bond to one of its atoms is too low, by up to about half where that atom is much the lighter.", "search": "The learned potential PET-MAD relaxed 112 starts, which were made by docking it at random sites. It then tried 64 changes to the lowest. Another learned potential relaxed 144 more starts. DFT relaxed 4 of the proposed structures.", "known_errors": ["Against 9 binding energies of H, O and small molecules on Ru, Rh and Ir, derived from measurements, the mean absolute error was 0.33 eV (29% of the mean size) in rev-vdW-DF2, 0.49 (43%) in r²SCAN+rVV10, 0.33 (29%) in optB88-vdW and 0.29 (25%) in RPBE. In rev-vdW-DF2, all of them were too strong. RPBE's error is mostly that of NH₃ and two alkanes, which it binds too weakly or not at all. In rev-vdW-DF2, 7 differences between them of over 0.2 eV (0.61 on average) were 25% off, and 100% had the right sign. So rev-vdW-DF2 missed our pass mark (0.2 eV and 25%, with differences under 50% off and 85% right in sign). Trends between faces are barely tested. No measured case had a halogen, a precursor or a large ligand, or was on Mo or a compound.", "In all 26 whole reactions that were checked against tabulated enthalpies (of metal halides, carbonyls and RuO₄), all four methods put the way from the gaseous precursor to the film too far uphill, by a mean 1.6 to 1.9 eV a molecule (47% to 57% of the mean size). Their spread doesn't show this error, and how it's shared among the steps is unknown.", "A random 75 early fragments were searched again, about three times as hard and from another seed. In rev-vdW-DF2 that found a state over 0.1 eV lower (3% of a mean formation energy) in 6 of them, by at most 0.8 eV. The larger ones among them had had about 50 to 65 starts on PET-MAD, where later ones have 112."], "first_starts_that_became_something_else_on_PET-MAD": {"TaN* + Cl*": 1}, "formation_energy_eV": {"reaction": "Ta(solid) + HCl(g) + NH3(g) → TaNCl* + 2 H2(g)", "rev-vdW-DF2": -3.05, "r²SCAN+rVV10": -3.18, "optB88-vdW": -3.25, "RPBE": -2.39, "range": "0.86 eV, 29% of their mean size (0.20 eV without RPBE)", "signs": "agree"}, "in_rev-vdW-DF2": {"bonded": "Ta to 2 N and 4 Ta; N to 2 Ta", "bonds_to_the_slab_Å": {"Ta1–N(s)": [1.97, 2.09], "Ta1–Ta(s)": [2.87, 3.01, 3.01, 3.52], "N3–Ta(s)": [2.11, 2.27]}, "own_bonds_Å": {"Ta1–Cl2": 2.32, "Ta1–N3": 1.89}, "bader_charge_e": 0.04, "bader_charges_e": {"Ta1": 2.04, "Cl2": -0.61, "N3": -1.39}, "work_function_eV": {"clean": 4.28, "with_it": 4.64}, "d_band_centre_of_the_bonded_atoms_when_clean_eV": 0.95, "largest_move_of_a_slab_atom_Å": 0.19, "wavenumbers_cm-1": "46 55 111 161 181 304 375 480 682", "poses_and_their_eV_above_it_on_the_structures_mesh": [["Ta to 2 N and 4 Ta; N to 2 Ta", 0.0], ["Ta to 2 N and 4 Ta; N to 2 Ta", 0.14], ["Ta to 2 N and 4 Ta; Cl to 1 Ta; N to 2 Ta", 0.3], ["Ta to 1 N and 2 Ta; N to 2 Ta", 0.5]], "structure_Å": "Ta1 0.00 0.00 1.06; Cl2 -0.31 0.78 3.22; N3 1.51 -1.11 0.79; Ta(s) -1.64 0.32 -1.27; Ta(s) 0.43 -2.35 -0.77; Ta(s) 0.32 2.93 -0.88; N(s) 0.43 0.89 -0.78; Ta(s) 2.58 0.20 -0.48; N(s) -1.21 -1.27 0.16"}, "run_times": ["a search for a fragment's poses with the learned potential PET-MAD (99 atoms): 503 s on 16 vCPUs (AMD EPYC).", "relaxations with a learned potential, and not DFT (99 atoms): 9 s on one shared H100.", "rev-vdW-DF2 relaxation of a slab, 5 runs (96 to 99 atoms): 72 to 579 s each on 16 vCPUs (AMD EPYC, Intel Xeon).", "rev-vdW-DF2 single point on a slab, with a search for lower electronic states, 3 runs (96 to 99 atoms): 51 to 1,179 s each on 16 vCPUs (Intel Xeon).", "r²SCAN+rVV10 single point on a slab, with a search for lower electronic states, 2 runs (96 to 99 atoms): 313 to 514 s each on 16 vCPUs (AMD EPYC, Intel Xeon).", "optB88-vdW single point on a slab, with a search for lower electronic states, 2 runs (96 to 99 atoms): 78 to 120 s each on 16 vCPUs (AMD EPYC, Intel Xeon).", "RPBE single point on a slab, with a search for lower electronic states, 2 runs (96 to 99 atoms): 85 to 153 s each on 16 vCPUs (AMD EPYC, Intel Xeon).", "rev-vdW-DF2 force constants of an adsorbate by finite differences in the DFT code (99 atoms): 376 s on 16 vCPUs (AMD EPYC)."]}